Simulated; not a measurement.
{"formula": "BaIrSbO6", "space_group": "P312", "property": "electronic permittivity and Born charges", "method": {"name": "HSE06 perturbation theory, with the ions held, on the structure from r²SCAN, in its magnetic order", "program": "dft", "known_error": "In our tests of HSE06 on 15 magnetic insulators, beside four in which it gave no value or didn't finish, the electronic permittivity was typically 6% from the measured one, and no crystal's mean error was much over 10%, except in two compounds of Eu, whose values were 20 and 51% too high, but no tested crystal had a moment on a 4d or 5d metal."}, "notes": ["The indices and the reflectance, at normal incidence, hold well below the gap and above the vibrations, and the polarisability is by Clausius and Mossotti's relation. A single permittivity is a mean over directions, and the single index and the reflectance follow from the mean electronic permittivity. The principal indices are listed lowest first, and the birefringence is their spread.", "Tensors have x along a and y in the plane of a and b, and a Born tensor is that of the atom at its site's listed position, with a row for each direction of the field.", "The structure's stability wasn't tested in HSE06.", "The remaining notes are on the crystal's structure and ground state.", "The ground state's two gaps alone don't show whether spin–orbit coupling has inverted the bands.", "With spin–orbit coupling a gap in r²SCAN is usually too narrow, unless the bands are inverted, so it needn't be nearer the real one than the gap without.", "The magnetic orders were compared without spin–orbit coupling, which is strong on Ir, and can change which is lowest.", "r²SCAN can choose the wrong magnetic order, or give one to a crystal that really has none."], "caution": "Some of these results are doubtful; see the notes after them.", "structure": {"cell": {"a": 5.304, "c": 5.761}, "sites": [["Ba", "1a", 0, 0, 0], ["Ir", "1d", "1/3", "2/3", 0.5], ["Sb", "1f", "2/3", "1/3", 0.5], ["O", "6l", 0.0047, 0.3886, 0.3073]], "relaxed_in": "r²SCAN", "starting_structure": "a calculated one from the Alexandria database"}, "values": {"electronic_permittivity": 4.16, "refractive_index": 2.04, "principal_refractive_indices": [1.798, 2.151, 2.151], "birefringence": 0.353, "reflectance_below_the_gap": 0.117, "electronic_polarisability_Å3_per_formula_unit": 17.2, "electronic_permittivity_tensor": [[4.62, 0, 0], [0, 4.62, 0], [0, 0, 3.23]], "born_charges_e": [{"site": "Ba", "mean": 2.98, "tensor": [[2.59, 0, 0], [0, 2.59, 0], [0, 0, 3.77]]}, {"site": "Ir", "mean": 4.22, "tensor": [[4.97, 0, 0], [0, 4.97, 0], [0, 0, 2.72]]}, {"site": "Sb", "mean": 4.47, "tensor": [[5.84, 0, 0], [0, 5.84, 0], [0, 0, 1.74]]}, {"site": "O", "mean": -1.95, "tensor": [[-2.18, -0.73, -0.16], [-1.07, -2.29, -0.75], [-0.05, -0.67, -1.37]]}]}, "ground_state": {"method": "r²SCAN", "program": "dft", "energy_above_hull_meV_per_atom": 39, "magnetic_order": "antiferromagnetic"}, "notes_on_the_results": {"notes": ["Where the gap without exact exchange is narrow or closed, as it is here, HSE06's electronic permittivity can be far off.", "Spin–orbit coupling more than halves the gap in r²SCAN, so these values, which leave it out, may be far off.", "The remaining notes are on the crystal's structure and ground state.", "Without a U, the gap in r²SCAN of a compound with moments on an open d shell can be several times too narrow.", "By the formula's charges, its Ir has four 5d electrons, and in an octahedron spin–orbit coupling usually leaves such an ion with no moment (J = 0). So the real crystal may well have no moments on Ir, and no order of them. In our tests K₂OsBr₆ and Ba₂YIrO₆ kept their moments even with the coupling, though both are really non-magnetic (Warzanowski et al., doi:10.1103/PhysRevB.108.125120, 2023; and Hammerath et al., arXiv:1707.06027, 2017)."]}, "run_times": {"this_property": ["HSE06 single point (18 atoms, 32 k-points, spin-polarised): 27 s on 16 vCPUs (AMD EPYC).", "HSE06 DFPT permittivity and Born charges with their ground state (18 atoms, 32 k-points, further k-points of its own for the field's response, spin-polarised): 4.4 min on 32 vCPUs (Intel Xeon).", "Together these used 2.4 vCPU-hours."]}}